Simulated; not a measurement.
{"formula": "Sb2Te3", "space_group": "R-3m", "property": "relaxed structure and ground state", "method": {"name": "AM05", "program": "VASP 6.6.1", "in_general": "The crystal is relaxed with density functional theory in VASP, a plane-wave PAW code, using AM05, a GGA functional, with spin. DFT starts from a learned potential's guess (PET-MAD or PET-OMat) where that lies near the starting structure, and from the starting structure too where the guess goes far. A few collinear magnetic orders are tried wherever a moment survives, and the relaxation keeps the starting symmetry unless such an order lowers it. All this is at 0 K, for perfectly ordered crystals, without zero-point energy, spin–orbit coupling, a Hubbard U or long-range dispersion forces. VASP gives the energies, forces and stresses, and our own optimiser moves the atoms and the cell, with the stress corrected for the finite cutoff.", "caveats": ["Spin–orbit coupling, which is left out, may narrow or close this gap. In our tests on 257 tellurides, pooled over methods from PBE and r²SCAN to hybrids and G₀W₀, it took 0.2 eV off the gap in the median, and up to 0.6."]}, "caution": "Some of these results are doubtful; see the notes after them.", "structure": {"cell": {"a": 4.265, "c": 32.037}, "sites": [["Sb", "6c", 0, 0, 0.3946], ["Te", "3a", 0, 0, 0], ["Te", "6c", 0, 0, 0.2193]], "relaxed_in": "AM05", "starting_structure": "a measured one from the Crystallography Open Database", "before_relaxation": {"space_group": "R-3m", "cell": {"a": 4.264, "c": 30.458}, "sites": [["Sb", "6c", 0, 0, 0.3988], ["Te", "3a", 0, 0, 0], ["Te", "6c", 0, 0, 0.2128]]}}, "values": {"volume_Å3_per_atom": 33.64, "density_g_per_cm3": 6.18, "formation_energy_eV_per_atom": -0.11, "band_gap_eV": 0.36, "least_direct_gap_eV": 0.36, "magnetic_order": "none"}, "measured": ["Measured at 302 K: a = 4.264 Å and c = 30.458 Å (Anderson and Krause, Acta Crystallographica B, 1974; COD 9007590). The relaxed volume is 5.2% larger. In the measured cell, the relaxed fractional coordinates put every atom within 0.20 Å of its measured place."], "notes_on_the_results": {"notes": ["Relaxed Sb₂Te₃: space group R-3m, 5 atoms in the primitive cell, 33.64 Å³ per atom, 6.18 g/cm³", "Neighbours: Sb has 6 Te (3 at 2.99 and 3 at 3.15 Å) [SbTe₆ octahedron, angles 85 to 92°]. Te1 has 6 Sb at 3.15 Å. Te2 has 3 Sb at 2.99 Å.", "The strongest bonds, judged by their lengths, form layers, and the shortest contact between those is Te–Te at 4.18 Å.", "DFT ends in this structure from the starting structure. From a learned potential's guess it ends in another form, which isn't clearly lower.", "Formation energy: −0.110 eV per atom, from rhombohedral Sb (space group R-3m) and trigonal Te (space group P3_121).", "Magnetism: no moments survive from a start with parallel spins.", "Band gap (AM05): 0.36 eV, direct, at Γ. The valence bands are as high at a point near k = (0, 0.14, 1.31), to within 0.01 eV. Spin–orbit coupling, which is left out, may narrow or close this gap. In our tests on 257 tellurides, pooled over methods from PBE and r²SCAN to hybrids and G₀W₀, it took 0.2 eV off the gap in the median, and up to 0.6. Here k is in the reciprocal axes of the conventional cell."]}, "run_times": {"this_calculation": ["VASP, AM05 single point, 2 runs (5 atoms, 49 k-points, spin-polarised, light settings): 22 to 24 s each on 16 vCPUs (AMD EPYC).", "The learned potential PET-OMat, finite-difference Hessian to precondition DFT's relaxation, 6 runs (5 atoms): 7 to 9 s each on 4 vCPUs (AMD EPYC), summing to 48 s.", "VASP, AM05 relaxation, 6 runs (5 atoms): from 59 s (50 k-points, 3 steps) to 18 min (100 k-points, 10 steps) on 16 vCPUs (AMD EPYC), summing to 41 min.", "VASP, AM05 single point with band energies (5 atoms, 121 k-points, bands at 128 k-points): 60 s on 16 vCPUs (AMD EPYC).", "Together these used 11 vCPU-hours."]}}